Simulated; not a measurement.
{"formula": "Zn2Mn(PO4)2", "space_group": "P2_1/c", "property": "band gap", "method": {"name": "HSE06, without phonons or spin–orbit coupling", "program": "dft", "known_error": "We have no test on such salts of divalent manganese, and in our tests on ten ionic halides without moments, to which it gave 4 to 6 eV, HSE06 was 1.1 to 2.6 eV narrower than the measured band gap."}, "notes": ["Excitations within a partly filled d shell can absorb light far below this gap.", "Coordinates of k are in the reciprocal axes of the conventional cell.", "The remaining notes are on the crystal's structure and ground state.", "r²SCAN+U can choose the wrong magnetic order, or give one to a crystal that really has none."], "structure": {"cell": {"a": 5.058, "b": 8.61, "c": 8.758, "beta": 120.45}, "sites": [["Zn", "4e", 0.0442, 0.134, 0.6208], ["Mn", "2a", 0, 0, 0], ["P", "4e", 0.3342, 0.6949, 0.3011], ["O", "4e", 0.1759, 0.6433, 0.7461], ["O", "4e", 0.1804, 0.5835, 0.1396], ["O", "4e", 0.2886, 0.6365, 0.45], ["O", "4e", 0.3231, 0.2038, 0.1392]], "relaxed_in": "r²SCAN+U (U = 1.7 eV on Mn)", "starting_structure": "a guess, made by putting other elements into another crystal's structure, and relaxing or resizing it with learned potentials"}, "values": {"band_gap_eV": 4.43, "gap_type": "indirect", "valence_top_at": "zone-boundary point k = (0, 0, 0.5)", "conduction_bottom_at": "Γ", "least_direct_gap_eV": 4.47, "least_direct_gap_at": "Γ", "sizes_of_the_largest_moments_within_atomic_spheres_μB": {"Mn": 4.22}}, "ground_state": {"method": "r²SCAN+U", "program": "dft", "energy_above_hull_meV_per_atom": 0, "band_gap_eV": 3.28, "magnetic_order": "antiferromagnetic"}, "run_times": {"this_property": ["HSE06 single point with band energies (26 atoms, 20 k-points, bands at 7 k-points, spin-polarised): 70 s on 16 vCPUs (AMD EPYC)."]}}